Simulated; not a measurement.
{"formula": "Mg2Ni5GeB2", "space_group": "P4/mbm", "property": "electric field gradients and quadrupole couplings", "method": {"name": "r²SCAN", "program": "our DFT code", "known_error": "In our tests on 74 crystals, 83 quadrupole couplings of various elements lay typically 10% from the measured ones, and within 25% four times in five, though small ones can be far off."}, "notes": ["The gradients are for atoms at rest. Vzz is the tensor's principal value of largest size. A coupling is the size of eQVzz/h, for the isotope's tabulated quadrupole moment Q (Stone, IAEA, INDC(NDS)-0833, 2021). A site's number counts its element's sites in the structure's order."], "caution": "Some of these results are doubtful; see the notes after them.", "structure": {"cell": {"a": 8.64, "c": 2.924}, "sites": [["Mg", "4g", 0.1763, 0.6763, 0], ["Ni", "2c", 0, 0.5, 0.5], ["Ni", "8j", 0.0687, 0.2214, 0.5], ["Ge", "2a", 0, 0, 0], ["B", "4g", 0.3798, 0.8798, 0]], "relaxed_in": "r²SCAN", "starting_structure": "a calculated one from the Alexandria database"}, "values": {"sites": {"Mg": {"Vzz_1e21_V_per_m2": 1.05, "asymmetry": 0.03, "isotope": "25Mg", "quadrupole_coupling_size_MHz": 5.04, "highest_NQR_line_MHz": 1.51}, "Ni1": {"Vzz_1e21_V_per_m2": 2.59, "asymmetry": 0.32, "isotope": "61Ni", "quadrupole_coupling_size_MHz": 10.1, "highest_NQR_line_MHz": 5.16}, "Ni2": {"Vzz_1e21_V_per_m2": -2.25, "asymmetry": 0.93, "isotope": "61Ni", "quadrupole_coupling_size_MHz": 8.83, "highest_NQR_line_MHz": 5.01}, "Ge": {"Vzz_1e21_V_per_m2": 6.48, "asymmetry": 0.0, "isotope": "73Ge", "quadrupole_coupling_size_MHz": 30.7, "highest_NQR_line_MHz": 5.12}, "B": {"Vzz_1e21_V_per_m2": -0.49, "asymmetry": 0.45, "Vzz_axis": "along c", "isotope": "11B", "quadrupole_coupling_size_MHz": 0.479, "highest_NQR_line_MHz": 0.247}}}, "ground_state": {"method": "r²SCAN", "program": "our DFT code", "energy_above_hull_meV_per_atom": 45, "magnetic_order": "none"}, "notes_on_the_results": {"notes": ["By Löwdin's projections, B's p orbital along the axis of Vzz holds 0.99 electrons, and the two across it 1.00 each on average. These counts move charge from anions to cations, so they compare only between sites with like neighbours, and to about 0.03 electron. In our tests an imbalance of under 0.2 electron followed the gradient poorly.", "The gradient at Ni1 and Ni2 is less sure than the known error says. In our repeats of gradients over 0.3 × 10²¹ V/m² that passed our other checks, our DFT code's and VASP's sizes differed by over a quarter at 17 of 48 sites of Ni and 12 of 44 of Ir, against 4% of all others.", "At Mg, Ni1, Ni2 and Ge, a coarser mesh of k-points may change the gradient by up to a quarter, or by 0.04 × 10²¹ V/m² where it is small.", "Where the asymmetry is near 1, Vzz's sign and axis say little."]}, "run_times": {"this_property": ["Our DFT code, r²SCAN single point with electric field gradients (20 atoms, 864 k-points): 21 s on 16 vCPUs (Intel Xeon).", "Our DFT code, r²SCAN single point with electric field gradients (20 atoms, 384 k-points): 54 s on 4 vCPUs (Intel Xeon).", "Our DFT code, r²SCAN single point (20 atoms, 384 k-points): 98 s on 4 vCPUs (Intel Xeon).", "Together these used 16 vCPU-minutes."]}}